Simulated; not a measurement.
{"formula": "InGa7As8", "space_group": "F-43m", "property": "Pockels effect", "method": {"name": "r²SCAN perturbation theory for χ⁽²⁾, the Raman tensors, the Born charges and the vibrations at Γ, in a clamped cell at 0 K and at low optical frequency", "program": "The DFT code, with our own scripts for combining those by Veithen, Gonze and Ghosez's formula", "known_error": "The error of these figures isn't known, since our tests against measurement counted no such run."}, "notes": ["A direction in square brackets is a lattice vector's."], "caution": "Some of these results are doubtful; see the notes after them.", "values": {"largest_r_pm_per_V": null, "largest_n3r_pm_per_V": null, "largest_n3r_over_the_permittivity_along_the_field_pm_per_V": null}, "structure": {"cell": {"a": 11.448}, "sites": [["In", "4a", 0, 0, 0], ["Ga", "4b", 0.5, 0.5, 0.5], ["Ga", "24g", 0.0001, 0.25, 0.25], ["As", "16e", 0.1298, 0.1298, 0.1298], ["As", "16e", 0.625, 0.625, 0.625]], "relaxed_in": "r²SCAN", "starting_structure": "an ordered model of a disordered alloy, made by putting other elements into a structure from the Materials Project or the Crystallography Open Database and relaxing it with the learned potential PET-OMat"}, "ground_state": {"method": "r²SCAN", "program": "dft", "energy_above_hull_meV_per_atom": 14, "magnetic_order": "none"}, "notes_on_the_results": {"notes": ["This run failed a check, so its figures are only in these notes, as calculated, and aren't given as values. In r²SCAN the least direct gap is only 0.68 eV, under our limit of 0.7 eV, below which a response of third order depends strongly on the gap, and may not be converged.", "The electrons' response keeps r²SCAN's own gap, which is about 0.7 eV on its k-mesh, though a mesh can miss the band edges. The cell is clamped, as above its acoustic resonances, so the part that a piezoelectric strain adds is left out.", "r in pm/V, with its electrons' and its ions' parts in brackets, and x, y and z along a, b and c: r₄₁ = −2.31 (−3.57, +1.26), and symmetry gives the rest.", "The largest coefficient for any polarisation of the light and direction of the field is 2.67 pm/V, for light polarised along [111] and a field along [111]. The clamped permittivity along that field is 14.1.", "Of that coefficient, taken as positive, the electrons give +4.13 pm/V and the ions −1.46. The ions' largest part comes from the vibration at 259 cm⁻¹ (−1.38 pm/V, with its kinetic energy 51% on Ga and 48% on As).", "The electrons' refractive index n at low frequency is 3.463. A field E changes the refractive index n by −n³rE/2.", "The product n³r reaches 111 pm/V, for about the same light and field as r.", "The ratio of n³r to the clamped permittivity along the field reaches 7.84 pm/V, for about the same light and field as r.", "The remaining notes are on the crystal's structure and ground state.", "At its size, the gap in r²SCAN is typically 20 to 40% too narrow, by our tests, and can be under half the real one."]}, "run_times": {"this_property": ["r²SCAN DFPT Raman tensors and χ⁽²⁾ with their ground state (16 atoms, 3×3×3 k-mesh, 5×5×5 k-mesh for the density and further k-points of its own for the field's response): 20 min on 16 vCPUs (AMD EPYC).", "r²SCAN DFPT Γ-point phonons, permittivity and Born charges with their ground state (16 atoms, 5×5×5 k-mesh, further k-points of its own for the field's response): 1.9 min on 16 vCPUs (AMD EPYC).", "Together these used 5.7 vCPU-hours."]}}